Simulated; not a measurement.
{"reaction": "BiF3 + H2O → BiF2(OH) + HF", "what": "Exchange of F in bismuth trifluoride with H2O, in the gas", "ligands": {"OH": "hydroxo"}, "about": "Each species is calculated as one uncharged molecule in vacuum, in its lowest form found, whatever its form in a real solid, liquid or vapour. Molecules are chosen to fill series, and some have never been made.", "series": ["Exchange of F in MF3 with H2O, in the gas", "Exchange of X in BiX3 with H2O, in the gas"], "method": {"program": "The DFT code, in Gaussian basis sets, with all electrons and scalar relativity (X2C).", "structures": "Shapes, conformers and spins were searched with the learned potential OrbMol-v2. The lowest few of each spin were then relaxed in PBE0-D3(BJ), which also gave the harmonic vibrations. That used x2c-TZVPPall on C and H, and the energies' basis on other atoms.", "energies": "Single points on those structures, each with a search for lower electronic states, in x2c-TZVPPall (quadruple zeta from K on) with added diffuse functions, and with no counterpoise correction. Open shells are unrestricted, and so is a singlet where that lowers it. Each species has the spin that is lowest in ωB97M-V, which is the main method. ωB97M(2) is a double hybrid.", "CCSD(T)": "On restricted Hartree–Fock orbitals, in x2c-TZVPPall, plus MP2's change on going to x2c-QZVPPall with added diffuse functions. Hf to Hg instead have cc-pwCVTZ-PP and cc-pwCVQZ-PP, with core potentials. The valence is correlated, with any shells just under it, and the rest is frozen. It isn't extrapolated to a complete basis.", "thermal_terms": "An ideal gas at 1 bar, of rigid rotors with PBE0-D3(BJ)'s unscaled harmonic vibrations. The entropy of modes under about 100 cm⁻¹ is damped by Grimme's formula. Only one conformer counts, so entropies and free energies of floppy molecules are rough. All the methods share these terms, and the spin–orbit shift.", "charges_and_bond_orders": "Intrinsic charges and spin populations come from the DFT code's own form of intrinsic atomic orbitals, and bond orders are Wiberg–Mayer indices in similar orbitals.", "spin_orbit_coupling": "Its shift is that of self-consistent two-component PBE0, in a triple-zeta basis with spin–orbit core potentials on heavy atoms. A light degenerate radical has its first-order lowering instead, and a free F, Cl or Br atom has its hydride's shift plus that lowering (an atom's from the DFT code's built-in PBE atom)."}, "check_against_measurements": "This reaction counts as unchecked, as the check had too few cases like it. On 30 measured exchange enthalpies (nearly all the mean, per ligand, of replacing all of a centre's halides, methyls or hydrides with HF or water), ωB97M-V is off by a mean of 5 kJ/mol (11%), and passes the marks that were set beforehand.", "check_of_the_search": "Of 139 random reactions that were searched again, with 2.5 times the effort and other random starts, 0 of 263 species and 2 of 32 saddles came out over 4 kJ/mol lower. The largest fall in a barrier was 41 kJ/mol (13%). The reaction enthalpies moved by a mean of 0.1 kJ/mol (0.04%). That leaves out 1 whose repeat hadn't ended.", "products_less_reactants": {"enthalpy_at_298_K_kJ_per_mol": {"ωB97M-V": 27.5, "PBE0-D3(BJ)": 25.9, "r²SCAN-D4": 29.9, "ωB97M(2)": 26.0, "CCSD(T)": 22.0}, "agreement": "The 5 values agree on its sign. They span 8 kJ/mol, or 29% of ωB97M-V's.", "its_parts_kJ_per_mol": {"ωB97M-V electronic energy": 31.8, "spin–orbit shift": -2.1, "PBE0-D3(BJ) zero-point energy": -2.6, "heating to 298 K": 0.4}, "PBE0-D3(BJ)_entropy_at_298_K_J_per_mol_K": 4, "ωB97M-V_Gibbs_energy_at_1_bar_kJ_per_mol": {"298 K": 26, "500 K": 25, "700 K": 24}, "D3(BJ)_dispersion's_part_of_PBE0's_value_kJ_per_mol": -1.4}, "barrier": {"path": "One step, in the reactant's spin, in which one molecule of the co-reactant binds to the centre, and passes a hydrogen to the leaving ligand's donor atom. No other mechanism was searched, and one may be faster. Any complex of the two reactants isn't calculated here. Where a Lewis acid meets a base such as NH3 or H2O, the barrier from their complex can be higher by 100 kJ/mol or more.", "search": "It's the lowest found in 16 tries with the learned potential OrbMol-v2, refined in PBE0-D3(BJ). It was followed downhill to both sides in PBE0-D3(BJ) too.", "check_against_measurements": "This kind of step is unchecked, as the check had no such case. A check on 9 measured activation energies (of β-hydride elimination from alkyls of B, Al and Ga, and of the decay of SiH4, Si2H6 and GeH4) missed its marks, as only 5 gave a saddle in PBE0. With ωB97M-V added for such saddles, 9 of the same cases give one, and ωB97M-V is off by a mean of 10 kJ/mol (6.3%), and most on Si2H6, whose saddle lies under its products. Its changes between like molecules are 83% off, and too few are clear for a verdict.", "notes": ["In enthalpy the saddle lies below the separate products, so parting those takes more than this barrier."], "from_the_separate_reactants_to_the_saddle_without_tunnelling": {"enthalpy_at_298_K_kJ_per_mol": {"ωB97M-V": 5.5, "PBE0-D3(BJ)": 0.7, "r²SCAN-D4": -5.0, "ωB97M(2)": 9.5, "CCSD(T)": 8.8}, "agreement": "The 5 values disagree on its sign. They span 14 kJ/mol, or 261% of ωB97M-V's.", "its_parts_kJ_per_mol": {"ωB97M-V electronic energy": 9.2, "spin–orbit shift": 1.5, "PBE0-D3(BJ) zero-point energy": 0.5, "heating to 298 K": -5.6}, "PBE0-D3(BJ)_entropy_at_298_K_J_per_mol_K": -142, "ωB97M-V_Gibbs_energy_at_1_bar_kJ_per_mol": {"298 K": 48, "500 K": 78, "700 K": 108}, "D3(BJ)_dispersion's_part_of_PBE0's_value_kJ_per_mol": -5.3}, "saddle_in_PBE0-D3(BJ)": {"imaginary_wavenumber_cm⁻¹": 461, "breaking": [{"bond": "O–H", "length_Å": 1.145, "order": 0.48}, {"bond": "Bi–F", "length_Å": 2.365, "order": 0.24}], "forming": [{"bond": "F–H", "length_Å": 1.21, "order": 0.33}, {"bond": "Bi–O", "length_Å": 2.188, "order": 0.51}], "moving_hydrogen's_intrinsic_charge_e": 0.42, "centre's_intrinsic_charge_e": 1.76, "atoms_Å": "Bi 0.000 0.000 0.000; F 0.713 -1.259 -1.411; F 1.510 -0.433 1.215; F -1.384 0.164 1.911; O -1.185 -1.709 0.681; H -1.443 -0.982 1.528; H -0.656 -2.471 0.934"}}, "rates": {"method": "Transition-state theory for this one path, with no tunnelling or recrossing, for a free precursor molecule in 100 Pa of the co-reactant. It's capped where the step or its reverse would outrun the collisions of hard spheres 5 Å across. Where the two bind by over about 90 kJ/mol, most of the precursor can be held as their complex, and reacts more slowly than this. It's the forward rate alone, in the high-pressure limit, so a small molecule at a reactor's pressure can be far slower, and a surface far faster. The rates aren't checked against measurements, and an error of 10 kJ/mol changes one 8-fold at 300 °C. The methods share their entropies, whose error can be tenfold too, and isn't in the spread.", "200 °C": {"log10_of_the_rate_per_s": {"ωB97M-V": 1.8, "PBE0-D3(BJ)": 2.4, "r²SCAN-D4": 3.0, "ωB97M(2)": 1.4, "CCSD(T)": 1.5}, "spread_across_methods_in_powers_of_ten": 1.6, "in_ωB97M-V": {"set_by": "the saddle", "ΔH_kJ_per_mol": 5, "log10_of_the_prefactor_of_exp(−ΔH/RT)_per_s": 2.4}}, "300 °C": {"log10_of_the_rate_per_s": {"ωB97M-V": 2.0, "PBE0-D3(BJ)": 2.4, "r²SCAN-D4": 2.9, "ωB97M(2)": 1.6, "CCSD(T)": 1.7}, "spread_across_methods_in_powers_of_ten": 1.3, "in_ωB97M-V": {"set_by": "the saddle", "ΔH_kJ_per_mol": 5, "log10_of_the_prefactor_of_exp(−ΔH/RT)_per_s": 2.5}}, "400 °C": {"log10_of_the_rate_per_s": {"ωB97M-V": 2.1, "PBE0-D3(BJ)": 2.5, "r²SCAN-D4": 2.9, "ωB97M(2)": 1.8, "CCSD(T)": 1.8}, "spread_across_methods_in_powers_of_ten": 1.1, "in_ωB97M-V": {"set_by": "the saddle", "ΔH_kJ_per_mol": 6, "log10_of_the_prefactor_of_exp(−ΔH/RT)_per_s": 2.6}}}, "species": [{"species": "BiF3", "name": "bismuth trifluoride", "formula": "BiF3", "spin": "singlet", "starts_relaxed": {"by the learned potential": 16, "by DFT, until clearly higher": 3}, "in_PBE0-D3(BJ)": {"bonds_to_the_centre": [{"ligand": "F", "count": 3, "distances_Å": {"Bi–F": 1.986}, "bond_order": 0.65, "relaxed_force_constant_N_per_m": 351, "ligand's_intrinsic_charge_e": -0.6}], "angles_degrees": {"F–Bi–F": [95]}, "centre's_charge_e": {"intrinsic": 1.79, "Bader": 2.06}, "dipole_moment_D": 5.01, "highest_filled_level_eV": -10.14, "orbital_gap_eV": 8.35, "zero_point_energy_kJ_per_mol": 13.8, "entropy_at_298_K_J_per_mol_K": 315, "strongest_harmonic_infrared_bands_[cm⁻¹,km/mol]": [[169, 8], [192, 17], [581, 225], [608, 62]], "atoms_Å": "Bi 0.000 0.000 0.000; F 1.664 -0.968 -0.489; F 0.906 1.722 0.396; F -0.023 -0.626 1.884"}}, {"species": "H2O", "name": "water", "formula": "H2O", "smiles": "O", "spin": "singlet"}, {"species": "BiF2(OH)", "name": "difluoro(hydroxo)bismuth", "formula": "HBiF2O", "spin": "singlet", "starts_relaxed": {"by the learned potential": 24, "by DFT, until clearly higher": 3}, "in_PBE0-D3(BJ)": {"bonds_to_the_centre": [{"ligand": "F", "count": 2, "distances_Å": {"Bi–F": 1.999}, "bond_order": 0.61, "relaxed_force_constant_N_per_m": 333, "ligand's_intrinsic_charge_e": -0.61}, {"ligand": "OH", "count": 1, "distances_Å": {"Bi–O": 2.022}, "bond_order": 0.83, "relaxed_force_constant_N_per_m": 316, "ligand's_intrinsic_charge_e": -0.47}], "angles_degrees": {"F–Bi–F": [93], "F–Bi–O": [96]}, "centre's_charge_e": {"intrinsic": 1.69, "Bader": 1.98}, "dipole_moment_D": 3.33, "highest_filled_level_eV": -9.43, "orbital_gap_eV": 7.91, "zero_point_energy_kJ_per_mol": 43.0, "entropy_at_298_K_J_per_mol_K": 334, "strongest_harmonic_infrared_bands_[cm⁻¹,km/mol]": [[244, 97], [563, 111], [574, 110], [608, 74], [3868, 96]], "atoms_Å": "Bi 0.000 0.000 0.000; F 1.394 -1.057 0.967; F 0.880 1.744 0.426; O -1.329 0.050 1.523; H -0.928 0.281 2.366"}}, {"species": "HF", "name": "hydrogen fluoride", "formula": "HF", "smiles": "F", "spin": "singlet"}], "run_times": ["search over shapes, conformers and spins, with the learned potential OrbMol-v2, 4 runs (2 to 5 atoms): 10 to 29 s each on 4 vCPUs (AMD EPYC).", "PBE0-D3(BJ) relaxations and vibrations, in the DFT code, 4 runs (2 to 5 atoms): 4 to 164 s each on 4 vCPUs (AMD EPYC).", "single points in four functionals, with PBE0's charges and bond orders, in the DFT code, 5 runs (2 to 7 atoms): 9 to 104 s each on 4 vCPUs (AMD EPYC).", "PBE0 single points without and with spin–orbit coupling, in the DFT code, 5 runs (2 to 7 atoms): 3 to 9 s each on 4 vCPUs (AMD EPYC).", "CCSD(T) in a triple-zeta basis, and MP2 in a quadruple-zeta one, in the DFT code, 2 runs (4 to 5 atoms): 18 to 24 s each on 8 vCPUs (AMD EPYC).", "CCSD(T) in a triple-zeta basis, and MP2 in a quadruple-zeta one, in the DFT code, 2 runs (2 to 3 atoms): 3 s each on 4 vCPUs (AMD EPYC).", "search for the saddle point, with the learned potential OrbMol-v2 (7 atoms): 91 s on 4 vCPUs (AMD EPYC).", "PBE0-D3(BJ) saddle search and vibrations, in the DFT code (7 atoms): 585 s on 4 vCPUs (AMD EPYC).", "CCSD(T) in a triple-zeta basis, and MP2 in a quadruple-zeta one, in the DFT code (7 atoms): 26 s on 16 vCPUs (AMD EPYC)."]}